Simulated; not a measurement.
{"formula": "Sr2RhPuO6", "space_group": "P2_1/c", "property": "relaxed structure and formation energy", "method": {"name": "r²SCAN", "program": "dft", "known_error": "On compounds of Pa to Cm in our tests, with or without rVV10, it missed over 50 measured formation enthalpies by 0.07 to 0.08 eV per atom and 147 volumes by 2.2% on average."}, "notes": ["A learned potential took the relaxation's first steps, and DFT finished it. No distortion of lower symmetry was looked for, except any that an order of spins or orbitals brings, so the crystal may be unstable against one.", "The values with spin–orbit coupling rest on a further run, with no atom moved and the spins started along c. All the others leave it out. With Pa to Cm we haven't tested the coupling's effect on the formation energy against measurement, and it can differ much between functionals and between programs.", "The hull is built from a list of measured and predicted phases of these elements, in the same method. Most of those were relaxed by a learned potential and then loosely by DFT, which in a few left the potential's cell as it was.", "In our tests the cohesive energies of 22 transition metals missed by 0.4 eV per atom on average, and a compound carries its elements' errors in proportion.", "In our tests the cohesive energies of Th to Cm missed by up to 1 eV per atom.", "The density takes Pu's mass number as 244.", "A label such as O1 counts that element's sites, in the structure's order.", "The formation energy is relative to fcc Sr (ferromagnetic in r²SCAN, unlike the real metal; the moments lower that metal by about 8 meV per Sr atom), fcc Rh, distorted δ-Pu (not its usual form, antiferromagnetic in r²SCAN, unlike the real metal) and O₂ molecules.", "Our list of phases has no other structure of this formula, so none was compared.", "A partly filled 5f shell has several states in r²SCAN, and a calculation can end in one that is up to 0.1 eV per atom above the lowest, with another gap and another ranking of the magnetic orders.", "The moments on plutonium are the spins alone, without the orbital moment, which opposes the spin and is usually as large or larger. The real moments on plutonium, and their order, may be quite different, or they may vanish.", "Plutonium has no stable isotope, so this crystal is radioactive.", "r²SCAN can choose the wrong magnetic order, or give one to a crystal that really has none."], "values": {"formation_energy_eV_per_atom": -2.651, "energy_above_hull_meV_per_atom": 0, "cohesive_energy_eV_per_atom": 5.58, "band_gap_eV": 0.59, "gap_is_direct": false, "least_direct_gap_eV": 0.63, "density_g_per_cm3": 7.55, "volume_Å3_per_atom": 13.59, "magnetic_order": "ferromagnetic", "kind_of_order_is_decided_in_this_method": true, "net_moment_μB_per_formula_unit": 3.0, "formation_energy_with_spin_orbit_eV_per_atom": -2.685, "band_gap_with_spin_orbit_eV": 0.59, "dimensions_of_bonding": 3, "is_polar": false, "nearest_neighbours_Å": {"Rh–O": 2.04, "Pu–O": 2.12, "Sr–O": 2.52}, "neighbours": {"Sr": "11 O at 2.52 to 3.39 Å [1 more O at 3.46 Å]", "Rh": "6 O (4 at 2.04 and 2 at 2.05 Å) [RhO₆ octahedron]", "Pu": "6 O (2 at 2.12, 2 at 2.13 and 2 at 2.14 Å) [PuO₆ octahedron]", "O1": "1 Rh at 2.04 Å, 1 Pu at 2.14 Å and 3 Sr (1 at 2.53, 1 at 2.75 and 1 at 2.85 Å)", "O2": "1 Rh at 2.05 Å, 1 Pu at 2.13 Å and 3 Sr (1 at 2.55, 1 at 2.71 and 1 at 2.95 Å)", "O3": "1 Rh at 2.04 Å, 1 Pu at 2.12 Å and 4 Sr (2 at 2.52 to 2.65 and 2 at 3.24 to 3.29 Å)"}, "shortest_distances_of_other_pairs_Å": {"Sr–Rh": 3.37, "Sr–Pu": 3.4}, "lowest_mixture_of_other_formulas": [{"formula": "Sr2Pu2O7", "space_group": "P-1", "share_of_atoms": 0.55, "formation_energy_eV_per_atom": -3.243, "structure_is_by_analogy": true}, {"formula": "Sr6Rh5O15", "space_group": "R32", "share_of_atoms": 0.433, "formation_energy_eV_per_atom": -1.992, "structure_is_from": "the Materials Project"}, {"formula": "Rh", "share_of_atoms": 0.017}], "energy_above_that_mixture_meV_per_atom": -4}, "structure": {"cell": {"a": 5.783, "b": 5.804, "c": 9.895, "beta": 125.06}, "sites": [["Sr", "4e", 0.2375, 0.0331, 0.7472], ["Rh", "2a", 0, 0, 0], ["Pu", "2d", 0.5, 0, 0.5], ["O", "4e", 0.1698, 0.222, 0.4603], ["O", "4e", 0.234, 0.7149, 0.4589], ["O", "4e", 0.3211, 0.0185, 0.2443]], "relaxed_in": "r²SCAN", "before_relaxation": {"source": "a calculated one from the Alexandria database", "space_group": "P2_1/c", "cell": {"a": 5.815, "b": 5.84, "c": 10.031, "beta": 125.06}, "sites": [["Sr", "4e", 0.2401, 0.0354, 0.7479], ["Rh", "2a", 0, 0, 0], ["Pu", "2d", 0.5, 0, 0.5], ["O", "4e", 0.169, 0.2168, 0.4617], ["O", "4e", 0.2421, 0.7102, 0.4599], ["O", "4e", 0.3209, 0.0169, 0.2455]]}}, "notes_on_the_results": {"notes": ["Through its 11 O, Sr shares faces with 5 Sr, 3 Rh and 3 Pu, edges with 1 Sr, 1 Rh and 1 Pu, and corners with 10 Sr. Through its 6 O, Rh shares faces with 6 Sr, edges with 2 Sr, and corners with 6 Pu. Through its 6 O, Pu shares faces with 6 Sr, edges with 2 Sr, and corners with 6 Rh.", "The band gap is indirect, from the zone-boundary point k = (0.5, 0, 0) to a point near k = (0.39, 0.02, −0.31). Both edges of the gap belong to the majority spin. The least direct gap within one spin lies at a point near k = (0.45, 0, −0.22). r²SCAN puts the filled 5f levels of plutonium too high and the empty ones too low, so the real gap may be much wider than r²SCAN's, as it was by 1.5 to 2 eV in our tests of three dioxides. Here k is in the reciprocal axes of the conventional cell.", "Spin–orbit coupling changes the gap by at most a third, and on average narrows the direct gaps by under a third of the least one, so the bands are taken not to be inverted by it."]}, "run_times": {"relaxation_and_ground_state": ["The learned potential PET-OMat, first guess at the structure, which DFT may not use (20 atoms): 11 s on 4 vCPUs (AMD EPYC).", "r²SCAN single point, 3 runs (20 atoms): from 28 s (48 k-points, light settings) to 7.7 min (36 k-points, spin-polarised) on 4 vCPUs (Intel Xeon), summing to 10 min.", "r²SCAN single point, 22 runs (spin-polarised): from 23 s (20 atoms, 60 k-points, light settings) to 26 min (80 atoms, 24 k-points, light settings) on 16 vCPUs (Intel Xeon), summing to 62 min.", "r²SCAN single point (80 atoms, 24 k-points, spin-polarised, light settings): 27 min on 32 vCPUs (Intel Xeon).", "r²SCAN relaxation (20 atoms, 72 k-points, spin-polarised, 8 steps): 3.4 min on 16 vCPUs (Intel Xeon).", "r²SCAN single point with band energies, 3 runs (20 atoms, spin-polarised): from 45 s (48 k-points, bands at 18 k-points) to 96 s (192 k-points, bands at 160 k-points) on 16 vCPUs (Intel Xeon), summing to 3.8 min.", "r²SCAN+SOC single point with band energies, 2 runs (20 atoms, 48 k-points): 7.1 min (bands at 18 k-points) and 16 min (with a search for the band edges over many further k-points) on 16 vCPUs (Intel Xeon).", "Together these used 40 vCPU-hours."]}}